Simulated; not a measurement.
{"formula": "Bi2O3", "space_group": "Pccn", "property": "spin–orbit splittings at the band edges", "method": {"name": "r²SCAN with spin–orbit coupling", "program": "dft", "known_error": "In our tests on 11 semiconductors with no atom heavier than tellurium, r²SCAN's split-off energies were typically 5% under the measured ones (in Carrier and Wei, arXiv:cond-mat/0403409), while its gaps are usually too narrow, and its spin splittings have had only one test against measurement (Sakano et al., arXiv:1205.3005)."}, "notes": ["The bands, and so the gap, were made self-consistent with spin–orbit coupling, with no atom moved.", "The crystal has an inversion, which with time reversal keeps every level twofold, so no band's spins are split."], "values": {"r²SCAN_gap_without_the_coupling_eV": 2.7, "r²SCAN_gap_with_the_coupling_eV": 2.61, "valence_top_at": "Γ", "conduction_bottom_at": "Γ", "valence_spin_splitting_meV": 0, "valence_spin_splitting_coefficient_α_eV_Å": 0, "conduction_spin_splitting_meV": 0, "conduction_spin_splitting_coefficient_α_eV_Å": 0}, "measured": ["Measured on Bi2O3 (P21/c): band gap 2.9 eV.", "Measured on Bi2O3 (α, monoclinic, P21/c): band gap 2.85 eV.", "Measured on Bi2O3 (α, monoclinic, P21/c): band gap 2.8 eV."], "structure": {"cell": {"a": 5.118, "b": 12.688, "c": 5.601}, "sites": [["Bi", "8e", 0.0418, 0.1261, 0.1823], ["O", "4c", 0.25, 0.25, 0.4902], ["O", "8e", 0.1255, 0.0575, 0.8342]], "relaxed_in": "r²SCAN", "starting_structure": "a measured one from the Crystallography Open Database"}, "ground_state": {"method": "r²SCAN", "program": "dft", "energy_above_hull_meV_per_atom": 0, "magnetic_order": "none"}, "notes_on_the_results": {"notes": ["Without the coupling, neither edge is a threefold level that lies clear of the other bands, so no split-off energy is given.", "The remaining notes are on the crystal's structure and ground state.", "Without spin–orbit coupling, a wide gap in r²SCAN of an oxide of Bi is typically within about 10% of the measured edge of absorption."]}, "run_times": {"this_property": ["r²SCAN+SOC single point with band energies (20 atoms, 24 k-points, with a search for the band edges): 8.8 min on 16 vCPUs (AMD EPYC)."]}}